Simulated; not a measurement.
{"formula": "Os(NH3)4(NO)Cl3", "space_group": "I4mm", "property": "relaxed structure and formation energy", "method": {"name": "r²SCAN+rVV10", "program": "dft", "known_error": "On molecular and organic crystals with hydrogen in our tests, none with a Hubbard U, it put 14 formation energies 0.1 eV per atom below their measured enthalpies, and made volumes 5% too small, on average. Its competing phases and elements may have used any of our builds. Put on one zero, their energies agreed within 0.13 meV per atom in nine of ten, but about one magnetic run in fifty ended in another state."}, "notes": ["The values with spin–orbit coupling rest on a further run, with no atom moved. All the others leave it out.", "The hull is built from a list of measured and predicted phases of these elements, in the same method. Most of those were relaxed by a learned potential and then loosely by DFT, which in a few left the potential's cell as it was.", "In our tests the cohesive energies of 22 transition metals missed by 0.4 eV per atom on average, and a compound carries its elements' errors in proportion.", "The formation energy leaves out zero-point energy, which matters with so much hydrogen, and in our tests those of compounds rich in N–H bonds lay 0.06 to 0.19 eV per atom below their measured enthalpies.", "The cohesive energy is relative to free atoms, and not to free molecules.", "A label such as N1 counts that element's sites, in the structure's order.", "Our list of phases has no other structure of this formula, so none was compared.", "In a crystal of molecules, the gap in r²SCAN+rVV10 was typically 35 to 45% narrower than by G₀W₀ in our tests.", "With spin–orbit coupling a gap in r²SCAN+rVV10 is usually too narrow, so it needn't be nearer the real one than the gap without."], "values": {"formation_energy_eV_per_atom": -0.593, "energy_above_hull_meV_per_atom": 63, "cohesive_energy_eV_per_atom": 3.66, "band_gap_eV": 2.76, "gap_is_direct": true, "least_direct_gap_eV": 2.76, "density_g_per_cm3": 2.92, "volume_Å3_per_atom": 10.19, "magnetic_order": "none", "formation_energy_with_spin_orbit_eV_per_atom": -0.591, "band_gap_with_spin_orbit_eV": 2.61, "least_direct_gap_with_spin_orbit_eV": 2.61, "dimensions_of_bonding": 0, "is_polar": true, "nearest_neighbours_Å": {"N–H": 1.02, "O–N": 1.16, "Os–N": 1.73, "H–Cl": 2.34, "Os–Cl": 2.34}, "neighbours": {"Os": "5 N (1 at 1.73 and 4 at 2.12 Å) and 1 Cl at 2.34 Å [OsN₅Cl octahedron, uneven bonds, angles 87 to 93°]", "O": "1 N at 1.16 Å", "N1": "1 O at 1.16 Å and 1 Os at 1.73 Å (O–N–Os 180°)", "N2": "3 H (1 at 1.02 and 2 at 1.03 Å) and 1 Os at 2.12 Å", "H1": "1 N at 1.02 Å, facing 1 O at 2.79 Å (N–H···O 110°, beyond van der Waals contact)", "H2": "1 N at 1.03 Å, facing 1 Cl at 2.34 Å (N–H···Cl 156°)", "Cl1": "1 Os at 2.34 Å", "Cl2": "4 H at 2.34 Å"}, "lowest_mixture_of_other_formulas": [{"formula": "NH4Cl", "space_group": "P-43m", "share_of_atoms": 0.818, "formation_energy_eV_per_atom": -0.706, "structure_is_from": "the Materials Project"}, {"formula": "N2", "space_group": "P4_2/mnm", "share_of_atoms": 0.091, "formation_energy_eV_per_atom": -0.047, "structure_is_from": "the Materials Project"}, {"formula": "OsO2", "space_group": "P4_2/mnm", "share_of_atoms": 0.068, "formation_energy_eV_per_atom": -1.086, "structure_is_from": "the Materials Project"}, {"formula": "Os", "share_of_atoms": 0.023}], "energy_above_that_mixture_meV_per_atom": 63}, "measured": ["Measured at an unlisted temperature: a = 7.372 Å and c = 8.475 Å (Zhurnal Neorganicheskoi Khimii 35, 1760, 1990; COD 1536412). The relaxed volume is 2.6% smaller. In the measured cell, the relaxed fractional coordinates put every atom but H within 0.18 Å of its measured place, and every H within 0.26 Å. A measured place of H is often rough, above all where it was found with X-rays, which hardly see H and put it too near the atom that it is bonded to.", "Measured: volume 10.47 Å³/atom (diffraction)."], "structure": {"cell": {"a": 7.341, "c": 8.322}, "sites": [["Os", "2a", 0, 0, 0.0154], ["O", "2a", 0, 0, 0.3632], ["N", "2a", 0, 0, 0.2233], ["N", "8c", 0.2038, 0.2038, 0.0018], ["H", "8c", 0.2318, 0.2318, 0.8847], ["H", "16e", 0.1621, 0.3218, 0.0566], ["Cl", "2a", 0, 0, 0.7347], ["Cl", "4b", 0, 0.5, 0.2409]], "relaxed_in": "r²SCAN+rVV10", "before_relaxation": {"source": "a measured one from the Crystallography Open Database", "space_group": "I4mm", "cell": {"a": 7.372, "c": 8.475}, "sites": [["Os", "2a", 0, 0, 0], ["O", "2a", 0, 0, 0.3413], ["N", "2a", 0, 0, 0.2041], ["N", "8c", 0.2031, 0.2031, 0.0125], ["H", "8c", 0.2308, 0.2308, 0.8746], ["H", "16e", 0.1639, 0.2967, 0.076], ["Cl", "2a", 0, 0, 0.7208], ["Cl", "4b", 0, 0.5, 0.2511]]}}, "notes_on_the_results": {"notes": ["DFT reaches this structure both by itself and after a learned potential has taken the relaxation's first steps. No distortion of lower symmetry was looked for, except any that an order of spins or orbitals brings, so the crystal may be unstable against one.", "The strongest bonds, judged by their lengths, form separate OsON₅H₁₂Cl groups and single Cl atoms, and the shortest contact between those is H–Cl at 2.34 Å. Between atoms other than H it is O–Cl at 3.09 Å.", "The formation energy is relative to hcp Os, O₂ molecules, N₂ molecules, H₂ molecules and Cl₂ molecules.", "No moments survive from a start with parallel spins.", "The band gap is direct, at Γ."]}, "run_times": {"relaxation_and_ground_state": ["r²SCAN+rVV10 single point, 3 runs (22 atoms): from 10 s (3×3×3 k-mesh) to 25 s (45 k-points, spin-polarised) on 4 vCPUs (Intel Xeon), summing to 57 s.", "r²SCAN+rVV10 relaxation, 2 runs (22 atoms): 10 s (192 k-points, 2 steps) and 19 s (45 k-points, 10 steps) on 16 vCPUs (Intel Xeon).", "r²SCAN+rVV10 relaxation, 2 runs (22 atoms, 3×3×3 k-mesh): 17 s (6 steps) and 24 s (8 steps) on 4 vCPUs (Intel Xeon).", "r²SCAN+rVV10 single point with band energies (22 atoms, 45 k-points, bands at 36 k-points): 9 s on 16 vCPUs (Intel Xeon).", "r²SCAN+rVV10 single point with band energies (22 atoms, 45 k-points, bands at 14 k-points): 17 s on 4 vCPUs (Intel Xeon).", "r²SCAN+rVV10+SOC single point with band energies, 2 runs (22 atoms, 3×3×3 k-mesh): 5 s (bands at 8 k-points) and 6 s (with a search for the band edges over many further k-points) on 16 vCPUs (AMD EPYC).", "Together these used 21 vCPU-minutes."]}}